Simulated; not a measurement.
{"formula": "Pb5Ge3O11", "space_group": "P3", "property": "relaxed structure and ground state", "method": {"name": "optB86b-vdW", "program": "VASP 6.6.1", "in_general": "The crystal is relaxed with density functional theory in VASP, a plane-wave PAW code, using optB86b-vdW, a nonlocal van der Waals functional, with spin. DFT starts from a learned potential's guess (PET-MAD or PET-OMat) where that lies near the starting structure, and from the starting structure too where the guess goes far. A few collinear magnetic orders are tried wherever a moment survives, and the relaxation keeps the starting symmetry unless such an order lowers it. All this is at 0 K, for perfectly ordered crystals, without zero-point energy, spin–orbit coupling or a Hubbard U. VASP gives the energies, forces and stresses, and our own optimiser moves the atoms and the cell, with the stress corrected for the finite cutoff.", "caveats": ["Spin–orbit coupling, which is left out, may narrow this gap. In our tests on 186 insulators with lead, pooled over methods from PBE and r²SCAN to hybrids and G₀W₀, it took 0.3 eV off the gap in the median, and up to 1.4."]}, "structure": {"cell": {"a": 10.262, "c": 10.733}, "sites": [["Pb", "1a", 0, 0, 0], ["Pb", "1a", 0, 0, 0.3288], ["Pb", "1a", 0, 0, 0.6555], ["Pb", "1b", "1/3", "2/3", 0.3248], ["Pb", "1b", "1/3", "2/3", 0.6641], ["Pb", "1b", "1/3", "2/3", 0.9918], ["Pb", "3d", 0.3964, 0.0666, 0.5104], ["Pb", "3d", 0.4099, 0.082, 0.1482], ["Pb", "3d", 0.4134, 0.3383, 0.8433], ["Ge", "3d", 0.0557, 0.7138, 0.1723], ["Ge", "3d", 0.0498, 0.3251, 0.8333], ["Ge", "3d", 0.0603, 0.7062, 0.4765], ["O", "3d", 0.0205, 0.6158, 0.3226], ["O", "3d", 0.0806, 0.8354, 0.8643], ["O", "3d", 0.1506, 0.5244, 0.83], ["O", "3d", 0.1719, 0.4258, 0.1629], ["O", "3d", 0.1763, 0.1599, 0.4907], ["O", "3d", 0.1925, 0.1449, 0.1646], ["O", "3d", 0.1922, 0.4538, 0.4803], ["O", "3d", 0.2915, 0.0513, 0.6951], ["O", "3d", 0.356, 0.0961, 0.9468], ["O", "3d", 0.4315, 0.4226, 0.0606], ["O", "3d", 0.4372, 0.4265, 0.5891]], "relaxed_in": "optB86b-vdW", "starting_structure": "a measured one from the Crystallography Open Database", "before_relaxation": {"space_group": "P3", "cell": {"a": 10.229, "c": 10.663}, "sites": [["Pb", "1a", 0, 0, 0], ["Pb", "1a", 0, 0, 0.3237], ["Pb", "1a", 0, 0, 0.6526], ["Pb", "1b", "1/3", "2/3", 0.3255], ["Pb", "1b", "1/3", "2/3", 0.6631], ["Pb", "1b", "1/3", "2/3", 0.9866], ["Pb", "3d", 0.3967, 0.0619, 0.5056], ["Pb", "3d", 0.4098, 0.0801, 0.1395], ["Pb", "3d", 0.4155, 0.3394, 0.8396], ["Ge", "3d", 0.0526, 0.715, 0.1665], ["Ge", "3d", 0.0536, 0.3258, 0.8255], ["Ge", "3d", 0.0627, 0.7098, 0.4707], ["O", "3d", 0.0218, 0.6218, 0.3171], ["O", "3d", 0.0808, 0.8297, 0.8602], ["O", "3d", 0.1507, 0.5223, 0.8276], ["O", "3d", 0.1659, 0.4175, 0.1643], ["O", "3d", 0.1685, 0.1623, 0.491], ["O", "3d", 0.1873, 0.1429, 0.1617], ["O", "3d", 0.1933, 0.4562, 0.4816], ["O", "3d", 0.2938, 0.0454, 0.6898], ["O", "3d", 0.3482, 0.0913, 0.9431], ["O", "3d", 0.425, 0.4213, 0.0585], ["O", "3d", 0.4408, 0.4292, 0.5841]]}}, "values": {"volume_Å3_per_atom": 17.17, "density_g_per_cm3": 7.28, "formation_energy_eV_per_atom": -1.53, "band_gap_eV": 2.37, "least_direct_gap_eV": 2.43, "magnetic_order": "none"}, "measured": ["Measured at 298 K: a = 10.229 Å and c = 10.663 Å (Baikie et al., Acta Crystallographica B, 2010; COD 2104666). The relaxed volume is 1.3% larger. In the measured cell, the relaxed fractional coordinates put every atom within 0.11 Å of its measured place."], "notes_on_the_results": {"notes": ["Relaxed Pb₅Ge₃O₁₁: space group P3, 57 atoms in the primitive cell, 17.17 Å³ per atom, 7.28 g/cm³", "Neighbours: Pb1 has 6 O (3 at 2.51 and 3 at 2.66 Å). Pb2 has 6 O (3 at 2.45 and 3 at 2.51 Å) [PbO₆ trigonal prism]. Pb3 and Pb6 have 6 O (3 at 2.43 to 2.47 and 3 at 2.80 to 2.85 Å) [3 more O at 3.16 to 3.22 Å]. Pb4 has 9 O (3 at 2.55, 3 at 2.79 and 3 at 2.98 Å). Pb5 and Pb9 have 6 O at 2.25 to 3.01 Å [more O from 3.24 Å]. Pb7 has 4 O (1 at 2.22, 2 at 2.32 and 1 at 2.87 Å) [PbO₃ trigonal pyramid; 1 more O at 3.29 Å]. Pb8 has 4 O at 2.25 to 2.62 Å [PbO₄, all to one side, with angles of 77, 83, 95 and 160°]. Ge1, Ge2 and Ge3 have 4 O at 1.75 to 1.84 Å [GeO₄ tetrahedron, angles 102 to 116°]. O1 has 2 Ge at 1.84 Å (125° apart) and 1 Pb at 2.98 Å. O2 and O11 have 1 Ge at 1.76 to 1.77 Å and 2 Pb (1 at 2.25 to 2.32 and 1 at 2.66 to 2.85 Å). O3, O6 and O7 have 1 Ge at 1.75 to 1.79 Å and 3 Pb at 2.32 to 2.76 Å. O4 and O8 have 1 Ge at 1.77 Å and 3 Pb (1 at 2.22 to 2.28 and 2 at 2.79 to 3.01 Å). O5 has 1 Ge at 1.75 Å and 3 Pb (1 at 2.45, 1 at 2.47 and 1 at 2.87 Å). O9 and O10 have 1 Ge at 1.76 to 1.78 Å and 2 Pb at 2.25 to 2.51 Å. The shortest Ge–Ge distance is 3.27 Å, Pb–Ge 3.42 Å and Pb–Pb 3.51 Å.", "Formation energy: −1.530 eV per atom, from fcc Pb (space group Fm-3m), Ge (space group Fd-3m) and O₂ molecules.", "Magnetism: no moments survive from a start with parallel spins.", "Band gap (optB86b-vdW): 2.37 eV, indirect, from A to L. The least direct gap is 2.43 eV, at L. Spin–orbit coupling, which is left out, may narrow this gap. In our tests on 186 insulators with lead, pooled over methods from PBE and r²SCAN to hybrids and G₀W₀, it took 0.3 eV off the gap in the median, and up to 1.4."]}, "run_times": {"this_calculation": ["The learned potential PET-MAD, first guess at the structure, which DFT may not use (57 atoms): 19 s on 4 vCPUs (Intel Xeon).", "VASP, optB86b-vdW single point, 2 runs (57 atoms): 9.4 min (9 k-points, spin-polarised, light settings) and 14 min (3×3×3 k-mesh) on 32 vCPUs (AMD EPYC).", "The learned potential PET-OMat, finite-difference Hessian to precondition DFT's relaxation (57 atoms): 23 s on 4 vCPUs (Intel Xeon).", "VASP, optB86b-vdW relaxation (57 atoms, 9 k-points, 5 steps): 39 min on 32 vCPUs (Intel Xeon).", "VASP, optB86b-vdW single point with band energies (57 atoms, 12 k-points, bands at 30 k-points): 33 min on 32 vCPUs (AMD EPYC).", "Together these used 51 vCPU-hours."]}}